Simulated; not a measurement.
{"formula": "Sc12AgAl3", "space_group": "P4/mmm", "property": "magnetic ordering temperature, exchange couplings and magnons", "method": {"name": "r²SCAN linear response, with a classical Monte Carlo", "program": "The DFT code and UppASD 6.0.2"}, "notes": ["The spins are turned slightly, with all the electrons free to relax, and the energy is mapped on E = −Σ J e·e over pairs of unit vectors, so a positive J favours parallel spins.", "The Curie–Weiss temperature is much rougher than an ordering temperature, and can have the wrong sign where couplings compete.", "A coupling's neighbours are the number of such pairs that an atom of its first site has, on average.", "An element's sites are numbered as they come in the structure.", "The remaining notes are on the crystal's structure and ground state.", "r²SCAN can give a metal moments that are too large, or that the real one lacks, and can choose the wrong order."], "caution": "Some of these results are doubtful; see the notes after them.", "structure": {"cell": {"a": 4.429, "c": 17.876}, "sites": [["Sc", "1a", 0, 0, 0], ["Sc", "1b", 0, 0, 0.5], ["Sc", "2g", 0, 0, 0.2501], ["Sc", "4i", 0, 0.5, 0.1272], ["Sc", "4i", 0, 0.5, 0.3757], ["Ag", "1c", 0.5, 0.5, 0], ["Al", "1d", 0.5, 0.5, 0.5], ["Al", "2h", 0.5, 0.5, 0.2503]], "relaxed_in": "r²SCAN", "starting_structure": "a calculated one from the Alexandria database"}, "values": {"curie_temperature_K": 195, "mean_field_temperature_K": 319, "curie_weiss_temperature_K": 308, "model_keeps_the_order": true, "magnon_bandwidth_meV": 629, "mean_spins_with_what_they_induce_μB": {"Sc1": 0.37, "Sc2": 0.62, "Sc3": 0.6, "Sc4": 0.57, "Sc5": 0.56}, "chief_couplings": [{"pair": "Sc3–Sc4", "distance_Å": 3.12, "neighbours": 4, "J_meV": 15.9}, {"pair": "Sc4–Sc4", "distance_Å": 3.13, "neighbours": 4, "J_meV": 12.9}, {"pair": "Sc5–Sc5", "distance_Å": 3.13, "neighbours": 4, "J_meV": 12.6}, {"pair": "Sc2–Sc5", "distance_Å": 3.14, "neighbours": 8, "J_meV": 14.8}, {"pair": "Sc3–Sc5", "distance_Å": 3.15, "neighbours": 4, "J_meV": 12.3}, {"pair": "Sc1–Sc4", "distance_Å": 3.17, "neighbours": 8, "J_meV": 7.0}, {"pair": "Sc2–Sc3", "distance_Å": 4.47, "neighbours": 2, "J_meV": -11.8}]}, "ground_state": {"method": "r²SCAN", "program": "dft", "energy_above_hull_meV_per_atom": 56, "magnetic_order": "ferromagnetic"}, "notes_on_the_results": {"notes": ["In this calculation it is a metal.", "All of one atom's couplings add up to: Sc1 +24.2, Sc2 +102, Sc3 +95.9, Sc4 +72.3, Sc5 +77.8 meV. The model fades them out between 12 and 24 Å, and each sum is of the faded ones, though the chief couplings are given whole. Couplings that aren't listed change these sums markedly.", "In the model this order is stable against every small turn, so no spiral, canting or other order lies lower.", "Moments this small change their size as they turn, which the model leaves out, so the temperatures may be wrong by a factor of two or more. Couplings that oppose this order cancel 52% of those that favour it. The Monte Carlo's figure is sensitive to errors in that share.", "The magnons are from linear spin-wave theory without anisotropy, and the stiffness D of ħω = Dq² is 465 meV Å², the geometric mean of three principal values that run from 410 to 500. That is an exchange stiffness A of 3.5 pJ/m. But the long waves depend too much on distant couplings for that to be given as a value. The higher magnons would be broadened by the electrons' spin flips. The model holds these small moments at a fixed size, so its magnons may be far off.", "The response is on a k-mesh of 363 points, with a smearing of 0.1 eV.", "A metal's distant couplings converge slowly. In our test on 142 metals of up to 16 atoms, by the force theorem, a k-mesh 1.5 times as fine, with the couplings faded out by 36 Å, changed the mean-field temperature by a median 1%. It changed those stiffnesses and magnon speeds that we would give as values by a median 3%, and one in ten by over 14%, and it reversed the order's stability against small turns in 9 of the metals."]}, "run_times": {"this_property": ["r²SCAN single point (16 atoms, 50 k-points, spin-polarised, light settings): 20 s on 4 vCPUs (AMD EPYC).", "r²SCAN single point with exchange couplings (16 atoms, 363 k-points, spin-polarised): 20 min on 60 vCPUs (Intel Xeon).", "UppASD, classical Heisenberg Monte Carlo temperature scan with the model's ground state and spin waves (12 spins and 11,964 couplings per cell, supercells of some thousands of spins): 23 min on 4 vCPUs (AMD EPYC).", "Together these used 21 vCPU-hours."]}}